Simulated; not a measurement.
{"fragment": "Ru(acac)2(CO)2", "formula": "RuC12H14O6", "abbreviations": {"acac": "acetylacetonate, C5H7O2"}, "face": "RuAl(110)", "about": "Part of a network of reactions for the thermal atomic layer deposition of RuAl on itself. The slab was cut from the crystal at rev-vdW-DF2's lattice (a = 2.993 Å), and is 6.3 Å thick, with its lowest 50% of atoms held and Al and Ru outermost. In rev-vdW-DF2 its surface energy is 42% above that of the lowest face that was tried, (100), at chemical potentials midway between those of the film's equilibria with its two neighbouring solids. In rev-vdW-DF2's tests of this slab with Cl, CO and an adatom, a finer k-mesh than the energies' moved an energy of adsorption by up to 0.007 eV (0.4%), a wider cell (where the site was the same) by 0.01 eV (0.6%), and more held layers by 0.05 eV (2.7%), where the percentages are of those energies' mean size. The clean slab has no moment in rev-vdW-DF2, but r²SCAN+rVV10 has a magnetic state that is 1 meV an atom lower, which isn't used.", "method": "Plane-wave PAW DFT. rev-vdW-DF2 made the structures and vibrations, from starts that learned potentials proposed, and r²SCAN+rVV10, optB88-vdW and RPBE are single points on those structures. optB88-vdW is close kin to rev-vdW-DF2, so their agreement shows little, and RPBE has no dispersion, so it binds large fragments too weakly. A star marks what is adsorbed. Each fragment is alone in its cell on a clean face, where a film that grows is crowded and rough. Energies are electronic, with no zero-point energy unless they say so. The slab is Al56Ru56, with its lowest 56 atoms held, in a cell of 1.77 nm² by 27.5 Å, with a dipole correction. Its k-mesh is 2×2 shifted for structures and 3×3 shifted for energies, which are extrapolated from a Gaussian smearing of 0.2 eV. Each energy had a search for lower electronic states. rev-vdW-DF2's also tested for a magnet, and the other methods have spin only where it found one. Free molecules and solids were relaxed in rev-vdW-DF2 too, in cells and meshes of their own, and each method has one cutoff for them and the slab. Atoms count as bonded within 1.22 times the sum of their covalent radii plus 0.1 Å, and hollows of different stacking aren't told apart. Wavenumbers are with the slab held still, so by the reduced mass the stretch of a bond to one of its atoms is too low, by up to about half where that atom is much the lighter.", "search": "The learned potential PET-MAD relaxed 112 starts, which were made by bringing the free molecule down onto the face, and as that could put its centre on the slab, 72 more that were docked. It then tried 96 changes to the lowest. Another learned potential relaxed 144 more starts. DFT relaxed 5 of the proposed structures. Its state came from none of those searches' starts, but from a second search or a saddle's descent. Its metal stayed off the slab. ", "known_errors": ["Against 9 binding energies of H, O and small molecules on Ru, Rh and Ir, derived from measurements, the mean absolute error was 0.33 eV (29% of the mean size) in rev-vdW-DF2, 0.49 (43%) in r²SCAN+rVV10, 0.33 (29%) in optB88-vdW and 0.29 (25%) in RPBE. In rev-vdW-DF2, all of them were too strong. RPBE's error is mostly that of NH₃ and two alkanes, which it binds too weakly or not at all. In rev-vdW-DF2, 7 differences between them of over 0.2 eV (0.61 on average) were 25% off, and 100% had the right sign. So rev-vdW-DF2 missed our pass mark (0.2 eV and 25%, with differences under 50% off and 85% right in sign). Trends between faces are barely tested. No measured case had a halogen, a precursor or a large ligand, or was on Mo or a compound.", "In all 26 whole reactions that were checked against tabulated enthalpies (of metal halides, carbonyls and RuO₄), all four methods put the way from the gaseous precursor to the film too far uphill, by a mean 1.6 to 1.9 eV a molecule (47% to 57% of the mean size). Their spread doesn't show this error, and how it's shared among the steps is unknown.", "A random 75 early fragments were searched again, about three times as hard and from another seed. In rev-vdW-DF2 that found a state over 0.1 eV lower (3% of a mean formation energy) in 6 of them, by at most 0.8 eV. The larger ones among them had had about 50 to 65 starts on PET-MAD, where later ones have 112."], "first_starts_that_became_something_else_on_PET-MAD": {"Ru(acac)2(CO)* + CO*": 1}, "adsorption_energy_eV": {"reaction": "Ru(acac)2(CO)2(g) → Ru(acac)2(CO)2*", "rev-vdW-DF2": -3.11, "r²SCAN+rVV10": -3.69, "optB88-vdW": -3.01, "RPBE": 0.2, "range": "3.89 eV, 155% of their mean size (0.68 eV without RPBE)", "signs": "differ, but only by RPBE's"}, "formation_energy_eV": {"reaction": "Ru(solid) + 12 CH4(g) + 6 H2O(g) → Ru(acac)2(CO)2* + 23 H2(g)", "rev-vdW-DF2": 11.3, "r²SCAN+rVV10": 12.51, "optB88-vdW": 10.77, "RPBE": 16.66, "range": "5.89 eV, 46% of their mean size (1.74 eV without RPBE)", "signs": "agree"}, "desorption": {"about": "Whole, by detailed balance with an ideal gas, assuming that every collision sticks with no barrier, on 15 sites a nm². It may react sooner. The adsorbate's atoms vibrate harmonically on a rigid slab, with imaginary modes and those under 50 cm⁻¹ raised to that, which understates the entropy of what is loosely bound.", "°C": [200, 300, 400], "rev-vdW-DF2_zero_point_change_on_adsorbing_eV": -0.13, "free_energy_of_adsorption_at_10_Pa_eV": {"rev-vdW-DF2": [-1.44, -1.06, -0.69], "r²SCAN+rVV10": [-2.02, -1.65, -1.27], "optB88-vdW": [-1.34, -0.96, -0.59]}, "log10_rate_constant_per_s": {"rev-vdW-DF2": [-11.7, -5.8, -1.6], "r²SCAN+rVV10": [-17.9, -10.9, -6.0], "optB88-vdW": [-10.6, -4.9, -0.9], "range": [7.3, 6.0, 5.1]}, "unbound_at_this_structure_or_too_weakly_bound_for_a_rate_in": ["RPBE"]}, "in_rev-vdW-DF2": {"bonded": "Ru to 1 Ru; C to 1 Ru (×3); H to 1 Ru; C to 1 Al and 1 Ru; O to 1 Al (×2); C to 1 Al and 2 Ru; O to 1 Al and 1 Ru", "bonds_to_the_slab_Å": {"Ru1–Ru(s)": [2.92], "C16–Ru(s)": [2.39], "H17–Ru(s)": [1.86], "C20–Ru(s)": [2.22], "C20–Al(s)": [2.53], "O21–Al(s)": [1.88], "C22–Ru(s)": [2.19], "C24–Ru(s)": [2.22], "O29–Al(s)": [1.88], "C32–Ru(s)": [1.94, 2.14], "C32–Al(s)": [2.37], "O33–Al(s)": [1.93], "O33–Ru(s)": [2.32]}, "own_bonds_Å": {"C2–C6": 1.51, "Ru1–O7": 2.05, "C6–O7": 1.28, "C6–C8": 1.41, "C8–C10": 1.4, "C10–C11": 1.51, "Ru1–O15": 2.09, "C10–O15": 1.28, "C16–H17": 1.2, "C16–C20": 1.48, "Ru1–O21": 2.12, "C20–O21": 1.4, "C20–C22": 1.46, "C22–C24": 1.43, "C24–C25": 1.51, "Ru1–O29": 2.13, "C24–O29": 1.41, "Ru1–C30": 1.84, "C30–O31": 1.16, "Ru1–C32": 2.05, "C32–O33": 1.33}, "bader_charge_e": -2.19, "bader_charges_e": {"Ru1": 1.23, "C2": 0.02, "C6": 0.75, "O7": -1.06, "C8": -0.06, "C10": 0.75, "C11": 0.02, "O15": -1.1, "C16": -0.06, "C20": 0.38, "O21": -1.25, "C22": -0.09, "C24": 0.39, "C25": 0.03, "O29": -1.22, "C30": 0.93, "O31": -1.13, "C32": 0.15, "O33": -1.21}, "work_function_eV": {"clean": 4.91, "with_it": 4.09}, "d_band_centre_of_the_bonded_atoms_when_clean_eV": -0.83, "largest_move_of_a_slab_atom_Å": 0.3, "wavenumbers_cm-1": "13 42 53 60 66 81 88 91 107 117 122 153 181 193 196 203 218 235 244 248 259 278 282 311 329 334 337 361 390 394 403 419 428 433 458 494 520 539 544 548 566 580 598 641 648 667 686 764 782 827 851 916 929 935 969 989 998 1001 1009 1016 1019 1063 1146 1155 1171 1187 1235 1257 1263 1338 1344 1346 1361 1387 1398 1416 1417 1420 1426 1436 1452 1510 1537 1549 1929 1958 2606 2935 2946 2950 2968 3006 3010 3023 3034 3048 3051 3052 3113", "poses_and_their_eV_above_it_on_the_structures_mesh": [["Ru to 1 Ru; C to 1 Ru (×3); H to 1 Ru; C to 1 Al and 1 Ru; O to 1 Al (×2); C to 1 Al and 2 Ru; O to 1 Al and 1 Ru", 0.0], ["Ru to 1 Ru; C to 1 Ru (×2); O to 1 Al (×2); C to 1 Al and 1 Ru; H to 1 Ru; C to 1 Al and 2 Ru; O to 1 Al and 1 Ru", 0.09], ["Ru to 1 Ru; C to 1 Ru (×3); O to 1 Al (×2); C to 1 Al and 1 Ru; H to 1 Ru; C to 1 Al and 2 Ru; O to 1 Al and 1 Ru", 0.11], ["Ru to 1 Ru; H to 1 Ru; C to 1 Ru (×4); O to 1 Al (×2); C to 1 Al and 2 Ru; O to 1 Al and 1 Ru", 0.34]], "structure_Å": "Ru1 0.00 0.00 2.73; C2 2.26 2.80 5.11; H3 1.48 3.57 5.23; H4 2.86 2.73 6.02; H5 2.90 3.14 4.28; C6 1.62 1.49 4.74; O7 0.81 1.58 3.76; C8 1.96 0.32 5.45; H9 2.66 0.43 6.28; C10 1.43 -0.95 5.22; C11 1.82 -2.10 6.11; H12 2.49 -1.80 6.92; H13 0.91 -2.55 6.54; H14 2.31 -2.88 5.51; O15 0.61 -1.26 4.28; C16 4.01 -1.18 2.62; H17 4.89 -0.89 1.85; H18 4.40 -2.04 3.18; H19 3.98 -0.26 3.23; C20 2.70 -1.43 1.97; O21 1.89 -0.30 1.81; C22 2.00 -2.70 2.14; H23 2.57 -3.49 2.63; C24 0.59 -2.95 2.03; C25 0.00 -4.16 2.70; H26 -0.45 -3.87 3.66; H27 -0.85 -4.61 2.11; H28 0.75 -4.95 2.86; O29 -0.38 -1.94 1.91; C30 -1.70 0.31 3.36; O31 -2.77 0.52 3.75; C32 -0.09 1.55 1.39; O33 -0.11 2.85 1.64; Ru(s) -0.98 0.50 0.02; Ru(s) 4.07 -1.30 0.23; Al(s) 1.54 -0.40 -0.03; Ru(s) 1.56 -3.14 0.04; Al(s) -0.97 -2.09 0.13; Al(s) -1.10 3.21 0.02; Ru(s) 1.43 2.19 0.03"}, "run_times": ["a search for a fragment's poses with the learned potential PET-MAD (145 atoms): 2,619 s on 16 vCPUs (Intel Xeon).", "relaxations with a learned potential, and not DFT (145 atoms): 57 s on one shared H100.", "rev-vdW-DF2 relaxation of a slab, 6 runs (112 to 145 atoms): 59 to 1,262 s each on 16 vCPUs (AMD EPYC, Intel Xeon).", "rev-vdW-DF2 single point on a slab, with a search for lower electronic states, 4 runs (112 to 145 atoms): 66 to 1,799 s each on 16 vCPUs (AMD EPYC, Intel Xeon).", "r²SCAN+rVV10 single point on a slab, with a search for lower electronic states, 2 runs (112 to 145 atoms): 235 to 686 s each on 16 vCPUs (AMD EPYC, Intel Xeon).", "optB88-vdW single point on a slab, with a search for lower electronic states, 2 runs (112 to 145 atoms): 145 to 172 s each on 16 vCPUs (Intel Xeon).", "RPBE single point on a slab, with a search for lower electronic states, 2 runs (112 to 145 atoms): 84 to 169 s each on 16 vCPUs (Intel Xeon).", "rev-vdW-DF2 force constants of an adsorbate by finite differences in the DFT code, 6 runs (145 atoms): 980 to 1,824 s each on 16 vCPUs (AMD EPYC, Intel Xeon)."]}